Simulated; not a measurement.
{"formula": "HoNiGe2", "space_group": "Cmcm", "property": "electric field gradients and quadrupole couplings", "method": {"name": "r²SCAN", "program": "our DFT code", "known_error": "In our tests on 74 crystals, 83 quadrupole couplings of various elements lay typically 10% from the measured ones, and within 25% four times in five, though small ones can be far off."}, "notes": ["The gradients are for atoms at rest. Vzz is the tensor's principal value of largest size. A coupling is the size of eQVzz/h, for the isotope's tabulated quadrupole moment Q (Stone, IAEA, INDC(NDS)-0833, 2021). A site's number counts its element's sites in the structure's order.", "The gradient at Ni is less sure than the known error says. In our repeats of gradients over 0.3 × 10²¹ V/m² that passed our other checks, our DFT code's and VASP's sizes differed by over a quarter at 17 of 48 sites of Ni and 12 of 44 of Ir, against 4% of all others.", "In our tests on five metals of lanthanides with 4f in the core, each relaxed in both codes, our DFT code's and VASP's gradients at atoms other than the lanthanide and Pt differed by up to a quarter, and small ones and their asymmetries by more.", "Any hyperfine field from the 4f moments of Ho is left out.", "The remaining notes are on the crystal's structure and ground state.", "Ho is calculated as trivalent, with its 4f electrons held in the core, so their moment and levels are left out. Its PAW file is pslibrary's, regenerated with an added f projector that was set by agreement with VASP."], "caution": "Some of these results are doubtful; see the notes after them.", "values": {"sites": {"Ho": {"Vzz_1e21_V_per_m2": null}, "Ni": {"Vzz_1e21_V_per_m2": -1.15, "asymmetry": 0.06, "isotope": "61Ni", "quadrupole_coupling_size_MHz": 4.49, "highest_NQR_line_MHz": 2.25}, "Ge1": {"Vzz_1e21_V_per_m2": 7.94, "asymmetry": 0.38, "Vzz_axis": "along c", "isotope": "73Ge", "quadrupole_coupling_size_MHz": 37.6, "highest_NQR_line_MHz": 6.19}, "Ge2": {"Vzz_1e21_V_per_m2": -9.65, "asymmetry": 0.02, "Vzz_axis": "along b", "isotope": "73Ge", "quadrupole_coupling_size_MHz": 45.7, "highest_NQR_line_MHz": 7.62}}}, "structure": {"cell": {"a": 4.05, "b": 16.658, "c": 4.107}, "sites": [["Ho", "4c", 0, 0.1082, 0.25], ["Ni", "4c", 0, 0.322, 0.25], ["Ge", "4c", 0, 0.4585, 0.25], ["Ge", "4c", 0, 0.7489, 0.25]], "relaxed_in": "r²SCAN", "starting_structure": "a calculated one from the Materials Project"}, "ground_state": {"method": "r²SCAN", "program": "our DFT code", "energy_above_hull_meV_per_atom": 0, "magnetic_order_without_4f_moments": "none"}, "notes_on_the_results": {"notes": ["In 10²¹ V/m², Vzz comes out as +6.36 (asymmetry 0.17) at Ho. That isn't given as a value, since the 4f electrons are frozen as a round shell, which leaves out their own gradient.", "By Löwdin's projections, Ge1's p orbital along the axis of Vzz holds 0.88 electrons, and the two across it 1.07 each on average; Ge2's p orbital along the axis of Vzz holds 1.16 electrons, and the two across it 0.93 each on average. These counts move charge from anions to cations, so they compare only between sites with like neighbours, and to about 0.03 electron. In our tests such counts followed large changes of a gradient, but not always those of about 10%.", "At Ni, a coarser mesh of k-points may change the gradient by up to a quarter, or by 0.04 × 10²¹ V/m² where it is small."]}, "run_times": {"this_property": ["Our DFT code, r²SCAN single point with electric field gradients, 2 runs (8 atoms): 18 s (1,440 k-points) and 28 s (2,940 k-points) on 16 vCPUs (AMD EPYC).", "Our DFT code, r²SCAN single point (8 atoms, 576 k-points): 47 s on 4 vCPUs (AMD EPYC).", "Together these used 15 vCPU-minutes."]}}